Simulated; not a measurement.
{"formula": "Tb2MnGa6", "space_group": "Fm-3m", "property": "optical response and colour of a metal", "method": {"name": "r²SCAN", "program": "our DFT code", "known_error": "In our tests on 21 metals, its reflectance near 633 nm missed the measured one by 4 percentage points in the median, but by 19 to 28 in copper, TiN and AuAl₂, and in an earlier test by 38 in VN."}, "notes": ["The spectrum is that of independent particles, without local fields or spin–orbit coupling. The free electrons' damping isn't calculated, but taken as 0.1 eV. The transitions between bands are smeared by 0.1 eV, and their lifetimes, which would smooth peaks and dips, are left out.", "A reflectance is a flat surface's at normal incidence, and the colour is that of its mirror reflection in daylight. They and ε are means over polarisations. The film is free-standing and has that mean ε, and the sunlight is AM1.5G. The sphere is far smaller than the wavelength, and a value for a range is a mean over photon energy. The dip is the lowest clear local minimum from 390 to 750 nm, and its place is only rough.", "These are the figures of the magnetic order that is given, and can change much with that order. The plasma energy and colour can be far off if the moments are false. The 4f electrons of Tb are held in the core, so every transition from or to them is missing.", "The lowest plasmon is taken as the first energy at which ε₁ rises through zero with an ε₂ under 2, or under 5 if that zero is sharp. The strongest peak of energy loss can lie far higher. Over 8 eV ε₁ often grazes zero, so the plasmon can be many eV wide, and another zero could have counted. Its energy hasn't been tested against measurement.", "The remaining notes are on the crystal's structure and ground state.", "Tb is calculated as trivalent, with its 4f electrons held in the core, so their moment and levels are left out. Its PAW file is pslibrary's, regenerated with an added f projector that was set by agreement with VASP.", "r²SCAN can give a metal moments that are too large, or that the real one lacks, and can choose the wrong order."], "values": {"unscreened_plasma_energy_of_free_electrons_eV": 4.46, "lowest_plasmon_eV": 14.46, "interband_onset_eV": null, "reflectance_percent": {"450 nm": 54, "550 nm": 53, "633 nm": 55, "650 nm": 54}, "permittivity_at_633_nm": {"ε1": 6.2, "ε2": 26}, "dip_in_reflectance": {"wavelength_nm": 420, "reflectance_percent": 52}, "interband_ε2": {"0.5 eV": 32, "0.75 eV": 32, "1 eV": 26, "1.25 eV": 23, "1.5 eV": 24, "2 eV": 26, "3 eV": 20, "5 eV": 9.6}, "colour_CIELAB": {"L*": 78, "a*": 1, "b*": 0, "C*": 1}, "sunlight_absorbed_by_an_opaque_piece_percent": 44, "daylight_through_a_10_nm_film_percent": 19, "absorption_of_a_small_sphere_in_water_um2_per_um3": {"400 to 700 nm": 11, "700 to 1350 nm": 5.2}, "mean_interband_ε2_from_800_to_2500_nm": 27}, "structure": {"cell": {"a": 8.72}, "sites": [["Tb", "8c", 0.25, 0.25, 0.25], ["Mn", "4a", 0, 0, 0], ["Ga", "24e", 0.2833, 0, 0]], "relaxed_in": "r²SCAN", "starting_structure": "a calculated one from the Materials Project"}, "ground_state": {"method": "r²SCAN", "program": "our DFT code", "energy_above_hull_meV_per_atom": 0, "magnetic_order_without_4f_moments": "ferromagnetic"}, "notes_on_the_results": {"notes": ["The mean ε₁ first rises through zero at 1.07 eV, but with an ε₂ of 26 that is too damped to count as a plasmon. The lowest zero that is sharp, or has little loss, is the plasmon at 14.46 eV.", "The mean ε₂ of the transitions between bands is already over 1 at 0.3 eV, the lowest energy that is looked at, so no onset is given. A clear window, in which it stays under 1 just above the plasmon, is looked for only where the plasmon lies under 5 eV.", "The absorption of a small sphere of it in water has no strong, clear peak between 0.5 and 5 eV, but rises to 55 μm² per μm³ by 5 eV. The sphere's plasmon needs ε₁ near −3.5 and a small ε₂."]}, "run_times": {"this_property": ["Our DFT code, r²SCAN single point with independent-particle optics (9 atoms, 8×8×8 k-mesh, 64 empty bands, spin-polarised): 12 min on 4 vCPUs (AMD EPYC)."]}}